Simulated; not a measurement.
{"material": "amorphous SiO₂/largely crystalline HfO₂ with an oxide layer of 50% Ba and 50% In, at 3.6×10¹⁴ cations/cm²", "family": "thinner and thicker dipole layers between amorphous silica and largely crystalline hafnia", "design": {"dopant": "Ba", "codopant": "In", "share": 50, "cations": 4}, "added_cations_1e14_per_cm2": {"Ba": 1.81, "In": 1.81}, "method": "Learned potentials made this structure. NEP89 quenched the two films, and PET-MAD relaxed them, and then, with every mass set to 25 u, melted the middle of the stack at 5000 K, held it at 3200 K for 4.5 ps, cooled it to 1400 K in 9 ps and then to 100 K, and relaxed it. r²SCAN at 500 eV (PAW, Γ point, dipole correction) then relaxed it for up to 12 steps, towards 0.12 eV/Å. Atoms tagged 0 stayed where the potentials put them, and those tagged 2 moved as one body. The undoped stacks' and crystalline oxides' values were calculated beforehand in the DFT code, with the same PAW files. A threshold shift is the vacuum step of a blank, which is the same stack with a layer of HfO₂, less this stack's. The blank's layer has as many cations as this one. What HSE06 adds to the blank is taken from a blank with eight. No cell was tested for whether bonds still join the silica to the hafnia.", "check_against_measurements": "At this dose the method failed its check. With La, Al and Y, mean shifts from the blank were 0.165 V off, where predicting no shift gives 0.166, though the three came out in the measured order. From the stack with no layer, which wasn't the check's zero, they were 0.05 V off. The measured values were interpolated or scaled from other doses, and the other elements and quantities are unchecked at this one. No measured shift was compared for Ba. No measured shift was compared for In.", "limits": "There is no silicon channel, gate metal or fixed charge, and the layer was put at the interface by hand. The potentials have no explicit long-range electrostatics. PET-MAD's energies favour large dipoles more than r²SCAN's do, so it probably exaggerates differences between layers. The slab's free faces can set its gap. The melt's height is fixed by an assumed volume for each oxide, which the added thickness mostly repeats.", "note": "This is one small glass. Its step scatters from glass to glass by 0.6 to 1.2 V, depending on the layer, so only the mean of many is a prediction. A state's shares are as the DFT code divides it among the atoms, and another division would give other shares.", "zero_of_the_shifts": "The blank only adds HfO₂ to HfO₂, which should shift nothing, yet its vacuum step lies 0.21 ± 0.05 V from that of the stack with no layer, for an unknown cause. So the zero of these shifts is unsure by about that much, and those from the blank were mostly more negative than the measured ones.", "threshold_shift_of_all_cells_V": {"mean": -0.468, "standard_error": 0.082, "cells": 128, "mean_from_the_stack_with_no_layer": -0.255}, "r2SCAN": {"vacuum_step_hafnia_less_silica_eV": 1.231, "slab_gap_eV": 2.766, "highest_filled_state_shares": {"O": 0.94, "Si": 0.0, "Hf": 0.06, "In": 0.0, "Ba": 0.0}, "lowest_empty_state_shares": {"O": 0.68, "Si": 0.27, "Hf": 0.01, "In": 0.02, "Ba": 0.02}, "threshold_shift_V": -1.556, "largest_force_left_eV_per_angstrom": 0.067, "dopants": {"Ba": {"effective_coordination_number": 4.91, "oxygen_bond_angstrom": 2.672, "share_of_its_oxygens_on_Si": 0.73, "share_of_its_oxygens_on_Hf": 0.55}, "In": {"effective_coordination_number": 4.8, "oxygen_bond_angstrom": 2.11, "share_of_its_oxygens_on_Si": 0.33, "share_of_its_oxygens_on_Hf": 0.89}}, "Si_O_Si_bridges": 40, "oxygens_on_one_Si": 16, "O_O_bonds": 0}, "structure_from_the_learned_potentials": {"cell_angstrom": [10.5, 10.5, 28.0], "elements": "O Si O O O O Si O O O Si O O O Si O O Si O Si O Si O O O Si O Si Si O Si Si O O O O Si O O O O O Si O O O O O Si Si Si Si O O O O O O O O Si O O Si Si Si O O Si O Si O Hf O O O Hf Hf Hf O O O Hf Hf O O O Hf Hf O O Hf O O O O Hf O O Hf Hf Hf O O O O O O Hf O Hf O O O O O Hf O Hf Hf O Hf O Hf O O O O O O Hf O Hf O O O O O Hf Hf O O O O O In O Ba Ba In O O O", "tags": "101011110110010110111010100010111101110000100001001010100100000101101100222222211122122112121111122112221122211121212121212121212211221212111211111111111", "positions_angstrom": [[9.777, 3.522, 15.197], [9.276, 6.598, 8.795], [2.435, 0.212, 10.992], [2.996, 5.014, 5.078], [5.642, 1.233, 13.578], [9.334, 9.259, 13.824], [4.473, 6.232, 12.914], [10.374, 7.114, 12.233], [1.563, 6.036, 6.809], [8.936, 6.103, 10.312], [1.597, 1.215, 12.031], [9.256, 2.443, 7.363], [2.486, 1.594, 8.803], [7.78, 5.342, 17.651], [8.118, 1.306, 7.252], [0.16, 0.517, 12.282], [3.871, 4.978, 11.986], [5.619, 5.34, 8.349], [5.502, 3.22, 10.278], [3.409, 0.607, 9.774], [0.806, 5.108, 10.794], [3.418, 9.474, 7.332], [4.592, 3.554, 14.558], [8.483, 7.932, 8.277], [5.946, 5.652, 13.268], [4.455, 5.193, 5.781], [5.246, 6.572, 5.419], [1.819, 4.564, 6.146], [5.454, 1.86, 17.986], [4.248, 5.209, 7.439], [5.974, 4.432, 14.374], [1.402, 3.764, 10.087], [3.589, 6.337, 14.302], [4.489, 7.662, 12.232], [0.328, 7.123, 8.742], [7.074, 3.411, 13.711], [9.742, 0.329, 13.644], [2.989, 4.02, 9.804], [0.644, 3.569, 8.65], [4.739, 2.2, 7.495], [10.146, 8.079, 6.368], [4.772, 8.794, 6.756], [9.976, 5.726, 11.557], [6.522, 4.073, 7.83], [7.016, 1.912, 6.218], [3.622, 9.763, 8.935], [6.17, 6.789, 7.877], [4.97, 0.851, 10.155], [5.922, 2.996, 6.739], [5.887, 7.631, 6.504], [6.306, 1.786, 10.009], [8.675, 8.676, 6.851], [6.171, 5.296, 15.729], [8.685, 10.321, 6.9], [1.289, 2.566, 11.167], [0.257, 4.085, 6.042], [2.465, 3.141, 6.667], [9.532, 4.691, 12.731], [2.119, 8.528, 7.185], [7.323, 1.287, 8.666], [10.026, 3.853, 7.496], [3.101, 0.407, 6.599], [5.366, 3.873, 5.479], [9.886, 4.865, 14.363], [0.922, 7.451, 7.248], [7.01, 1.93, 13.048], [7.157, 1.706, 11.393], [9.201, 5.213, 7.896], [4.374, 4.365, 10.568], [5.164, 5.597, 9.858], [3.167, 1.871, 7.347], [7.318, 8.254, 6.014], [9.757, 2.44, 21.392], [8.402, 9.444, 22.853], [3.152, 5.94, 22.863], [8.402, 5.94, 22.854], [9.77, 5.939, 21.386], [7.101, 4.188, 22.492], [9.77, 9.441, 21.384], [4.491, 2.057, 19.269], [9.548, 0.784, 17.16], [0.492, 3.974, 17.595], [1.855, 7.69, 22.492], [7.107, 7.691, 22.484], [2.645, 1.37, 13.23], [8.344, 0.704, 20.902], [5.952, 2.442, 22.92], [0.076, 7.741, 14.252], [5.37, 9.08, 17.125], [3.094, 4.183, 20.911], [1.074, 8.343, 15.945], [1.848, 0.692, 22.5], [9.196, 8.244, 16.848], [9.562, 9.66, 19.198], [3.762, 7.895, 16.931], [4.323, 1.304, 16.93], [3.897, 1.503, 14.779], [0.7, 2.44, 22.922], [5.623, 4.188, 21.108], [0.459, 2.187, 16.317], [2.378, 4.337, 18.769], [4.518, 5.941, 21.39], [0.374, 4.188, 21.109], [5.962, 5.946, 22.912], [6.525, 0.57, 18.004], [1.755, 6.2, 18.65], [3.106, 7.692, 20.908], [5.622, 0.694, 21.108], [4.506, 2.442, 21.399], [1.904, 2.388, 19.006], [0.197, 9.515, 17.444], [4.366, 5.892, 19.24], [5.963, 9.439, 22.914], [1.606, 0.558, 17.058], [5.633, 7.692, 21.096], [4.372, 9.483, 19.007], [7.101, 0.693, 22.491], [0.135, 0.912, 14.796], [4.517, 9.442, 21.392], [8.431, 0.724, 18.807], [3.144, 2.443, 22.88], [2.967, 7.674, 18.834], [8.345, 4.181, 20.904], [5.625, 5.22, 17.737], [0.711, 5.944, 22.916], [9.266, 2.454, 19.27], [3.151, 9.443, 22.864], [2.253, 2.692, 15.492], [0.374, 0.695, 21.109], [3.093, 0.704, 20.913], [7.8, 7.036, 16.409], [8.995, 6.211, 14.826], [1.849, 4.188, 22.499], [8.394, 2.442, 22.871], [1.734, 9.284, 18.812], [0.385, 7.691, 21.099], [0.891, 5.563, 14.514], [8.357, 7.693, 20.898], [2.818, 0.702, 18.71], [9.252, 4.411, 18.596], [9.827, 5.969, 19.383], [0.71, 9.438, 22.915], [6.653, 8.54, 15.622], [6.211, 3.251, 17.787], [1.731, 8.462, 13.401], [2.729, 4.682, 15.268], [4.294, 9.95, 15.168], [6.445, 9.175, 13.267], [2.15, 7.914, 11.037], [2.978, 8.368, 15.019], [6.2, 7.331, 17.754], [8.273, 1.04, 13.524], [3.644, 4.567, 17.178]]}, "structure_after_r2SCAN": {"cell_angstrom": [10.5, 10.5, 28.0], "elements": "O Si O O O O Si O O O Si O O O Si O O Si O Si O Si O O O Si O Si Si O Si Si O O O O Si O O O O O Si O O O O O Si Si Si Si O O O O O O O O Si O O Si Si Si O O Si O Si O Hf O O O Hf Hf Hf O O O Hf Hf O O O Hf Hf O O Hf O O O O Hf O O Hf Hf Hf O O O O O O Hf O Hf O O O O O Hf O Hf Hf O Hf O Hf O O O O O O Hf O Hf O O O O O Hf Hf O O O O O In O Ba Ba In O O O", "tags": "101011110110010110111010100010111101110000100001001010100100000101101100222222211122122112121111122112221122211121212121212121212211221212111211111111111", "positions_angstrom": [[9.988, 3.391, 15.103], [9.276, 6.598, 8.795], [2.468, 0.202, 10.96], [2.996, 5.014, 5.078], [5.806, 1.206, 13.454], [9.491, 9.21, 13.723], [4.563, 6.188, 12.811], [10.414, 7.059, 12.266], [1.563, 6.036, 6.809], [8.964, 6.11, 10.312], [1.66, 1.224, 11.997], [9.256, 2.443, 7.363], [2.486, 1.594, 8.803], [7.993, 5.278, 17.458], [8.118, 1.306, 7.252], [0.229, 0.496, 12.157], [3.863, 4.937, 11.945], [5.619, 5.34, 8.349], [5.538, 3.21, 10.274], [3.436, 0.611, 9.767], [0.874, 5.156, 10.708], [3.418, 9.474, 7.332], [4.772, 3.511, 14.421], [8.483, 7.932, 8.277], [6.045, 5.57, 13.052], [4.455, 5.193, 5.781], [5.246, 6.572, 5.419], [1.819, 4.564, 6.146], [5.716, 1.788, 17.758], [4.248, 5.209, 7.439], [6.129, 4.403, 14.213], [1.448, 3.78, 10.067], [3.745, 6.286, 14.219], [4.556, 7.619, 12.13], [0.328, 7.123, 8.742], [7.265, 3.388, 13.614], [9.893, 0.271, 13.569], [3.033, 4.008, 9.727], [0.644, 3.569, 8.65], [4.739, 2.2, 7.495], [10.146, 8.079, 6.368], [4.772, 8.794, 6.756], [10.046, 5.704, 11.537], [6.522, 4.073, 7.83], [7.016, 1.912, 6.218], [3.622, 9.763, 8.935], [6.17, 6.789, 7.877], [5.002, 0.852, 10.126], [5.922, 2.996, 6.739], [5.887, 7.631, 6.504], [6.34, 1.785, 10.013], [8.675, 8.676, 6.851], [6.364, 5.322, 15.527], [8.685, 10.321, 6.9], [1.355, 2.596, 11.151], [0.257, 4.085, 6.042], [2.465, 3.141, 6.667], [9.688, 4.551, 12.619], [2.119, 8.528, 7.185], [7.323, 1.287, 8.666], [10.026, 3.853, 7.496], [3.101, 0.407, 6.599], [5.366, 3.873, 5.479], [10.062, 4.722, 14.251], [0.922, 7.451, 7.248], [7.184, 1.9, 12.982], [7.277, 1.699, 11.32], [9.201, 5.213, 7.896], [4.391, 4.338, 10.547], [5.185, 5.582, 9.854], [3.167, 1.871, 7.347], [7.318, 8.254, 6.014], [10.05, 2.341, 21.143], [8.695, 9.344, 22.604], [3.444, 5.84, 22.614], [8.694, 5.84, 22.605], [10.062, 5.839, 21.137], [7.393, 4.088, 22.243], [10.062, 9.342, 21.135], [4.752, 1.993, 19.036], [9.832, 0.633, 16.967], [0.738, 3.938, 17.402], [2.148, 7.59, 22.244], [7.399, 7.591, 22.235], [2.774, 1.384, 13.121], [8.636, 0.604, 20.653], [6.245, 2.343, 22.672], [0.16, 7.667, 14.359], [5.636, 9.002, 16.933], [3.386, 4.083, 20.662], [1.431, 8.118, 15.927], [2.14, 0.592, 22.251], [9.543, 8.12, 16.307], [9.77, 9.495, 18.93], [4.069, 7.796, 16.734], [4.573, 1.22, 16.728], [4.081, 1.444, 14.645], [0.992, 2.341, 22.673], [5.915, 4.088, 20.859], [0.731, 2.082, 16.258], [2.6, 4.23, 18.58], [4.81, 5.841, 21.141], [0.666, 4.088, 20.86], [6.254, 5.846, 22.663], [6.782, 0.498, 17.771], [2.013, 6.094, 18.482], [3.399, 7.593, 20.659], [5.914, 0.595, 20.859], [4.798, 2.342, 21.15], [2.114, 2.245, 18.636], [0.488, 9.388, 17.256], [4.644, 5.839, 19.017], [6.256, 9.339, 22.665], [1.909, 0.358, 16.788], [5.925, 7.592, 20.847], [4.643, 9.404, 18.784], [7.393, 0.594, 22.242], [0.358, 0.873, 14.653], [4.81, 9.342, 21.143], [8.69, 0.612, 18.584], [3.436, 2.344, 22.632], [3.215, 7.571, 18.609], [8.637, 4.082, 20.655], [5.858, 5.15, 17.544], [1.003, 5.844, 22.668], [9.561, 2.33, 19.006], [3.444, 9.344, 22.615], [2.48, 2.615, 15.401], [0.666, 0.595, 20.86], [3.385, 0.604, 20.664], [7.995, 6.937, 16.201], [9.124, 6.033, 14.675], [2.141, 4.088, 22.25], [8.686, 2.343, 22.622], [2.0, 9.199, 18.652], [0.677, 7.591, 20.85], [1.041, 5.469, 14.399], [8.65, 7.593, 20.65], [3.098, 0.575, 18.48], [9.462, 4.314, 18.385], [10.071, 5.868, 19.128], [1.002, 9.338, 22.666], [6.882, 8.44, 15.405], [6.468, 3.178, 17.523], [1.772, 8.455, 13.401], [2.87, 4.621, 15.16], [4.53, 9.889, 14.95], [6.606, 9.139, 13.092], [2.132, 7.939, 11.09], [3.199, 8.326, 14.857], [6.49, 7.298, 17.594], [8.421, 0.989, 13.454], [3.879, 4.483, 17.008]]}, "run_times": ["melt and quench of 2 cells with the learned potential PET-MAD, 64 runs (153 atoms): 2,117 to 4,718 s each on 4 vCPUs (AMD EPYC, Intel Xeon).", "r²SCAN relaxation, 128 runs (153 atoms): 93 to 873 s each on 16 vCPUs (AMD EPYC, Intel Xeon).", "HSE06 single point, 4 runs (153 atoms): 339 to 853 s each on 16 vCPUs (AMD EPYC, Intel Xeon)."]}